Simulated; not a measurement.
{"formula": "K2Pb(SeO4)2", "space_group": "R-3m", "property": "electric field gradients and quadrupole couplings", "method": {"name": "r²SCAN", "program": "dft", "known_error": "In our tests on 74 crystals, 83 quadrupole couplings of various elements lay typically 10% from the measured ones, and within 25% four times in five, though small ones can be far off."}, "notes": ["The gradients are for atoms at rest. Vzz is the tensor's principal value of largest size. A coupling is the size of eQVzz/h, for the isotope's tabulated quadrupole moment Q (Stone, IAEA, INDC(NDS)-0833, 2021). A site's number counts its element's sites in the structure's order.", "Spin–orbit coupling is left out, which can move the gradients at and beside Pb. In our tests it moved some heavy elements' by next to nothing, and Bi's in Bi₂Se₃ by over half.", "We haven't compared a gradient at Pb with measurement, so the known error doesn't cover it.", "The remaining notes are on the crystal's structure and ground state.", "The gap in r²SCAN is typically 20 to 30% too narrow, by our tests.", "With spin–orbit coupling a gap in r²SCAN is usually too narrow, so it needn't be nearer the real one than the gap without."], "structure": {"cell": {"a": 5.699, "c": 21.149}, "sites": [["K", "6c", 0, 0, 0.1996], ["Pb", "3a", 0, 0, 0], ["Se", "6c", 0, 0, 0.4012], ["O", "6c", 0, 0, 0.3238], ["O", "18h", 0.1578, 0.8422, 0.5726]], "relaxed_in": "r²SCAN", "starting_structure": "a calculated one, made by putting other elements into a structure from the Materials Project or the Crystallography Open Database and relaxing it with the learned potential PET-OMat"}, "values": {"sites": {"K": {"Vzz_1e21_V_per_m2": -1.24, "asymmetry": 0.0, "Vzz_axis": "along c (towards a neighbouring O)", "isotope": "39K", "quadrupole_coupling_size_MHz": 1.81, "highest_NQR_line_MHz": 0.904}, "Pb": {"Vzz_1e21_V_per_m2": -15.4, "asymmetry": 0.0}, "Se": {"Vzz_1e21_V_per_m2": -1.27, "asymmetry": 0.0}, "O1": {"Vzz_1e21_V_per_m2": 16.8, "asymmetry": 0.0, "isotope": "17O", "quadrupole_coupling_size_MHz": 10.4, "highest_NQR_line_MHz": 3.12}, "O2": {"Vzz_1e21_V_per_m2": 16.6, "asymmetry": 0.11, "isotope": "17O", "quadrupole_coupling_size_MHz": 10.3, "highest_NQR_line_MHz": 3.08}}}, "ground_state": {"method": "r²SCAN", "program": "dft", "energy_above_hull_meV_per_atom": 0, "magnetic_order": "none"}, "run_times": {"this_property": ["r²SCAN single point with electric field gradients (13 atoms, 196 k-points): 14 s on 4 vCPUs (Intel Xeon)."]}}